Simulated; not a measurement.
{"formula": "MnCO3", "space_group": "P2/c", "property": "magnetic ground state among collinear orders", "method": {"name": "r²SCAN+U (U = 1.7 eV on Mn)", "program": "dft", "known_error": "On oxides and halides with a U in our tests, it told rightly whether a magnet has a net moment or is an antiferromagnet in 158 of 184, missed measured ordered moments by 0.3 μB on average, and gave an order to 10 of 11 that really have none. Its competing phases and elements may have used any of our builds. Put on one zero, their energies agreed within 0.13 meV per atom in nine of ten, but about one magnetic run in fifty ended in another state."}, "notes": ["The moments are spins alone, and a site's is that within a sphere whose radius is about 0.4 of its atom's shortest bond.", "A real form can lie above another if it is made at high pressure or temperature. DFT can also misrank two forms, as r²SCAN puts rutile above anatase, and hcp Co above bcc.", "In our tests on oxides of divalent Mn or Ni, the gap in r²SCAN with a U was mostly too narrow, by up to 1.8 eV."], "caution": "Some of these results are doubtful; see the notes after them.", "values": {"magnetic_order": "antiferromagnetic", "kind_of_order_is_decided_in_this_method": true, "net_moment_μB_per_formula_unit": 0.0, "site_moments_μB": {"Mn": [4.28, -4.28]}, "list_of_orders": [{"order": "the ground state's order (spins opposed in none of the Mn–Mn pairs at 3.54 Å, all at 3.82 Å, none at 4.29 Å and none at 4.80 Å)", "energy_meV_per_magnetic_atom": -7.8}, {"order": "spins opposed in none of the Mn–Mn pairs at 3.54 Å, all at 3.82 Å, all at 4.29 Å and all at 4.80 Å", "energy_meV_per_magnetic_atom": -6.2}, {"order": "spins opposed in half of the Mn–Mn pairs at 3.54 Å, all at 3.82 Å, half at 4.29 Å and none at 4.80 Å", "energy_meV_per_magnetic_atom": -5.1}, {"order": "spins opposed in all of the Mn–Mn pairs at 3.54 Å, all at 3.82 Å, none at 4.29 Å and all at 4.80 Å", "energy_meV_per_magnetic_atom": -4.8}, {"order": "parallel spins", "energy_meV_per_magnetic_atom": 0}]}, "structure": {"cell": {"a": 3.81, "b": 4.796, "c": 6.105, "beta": 106.09}, "sites": [["Mn", "2e", 0, 0.1864, 0.25], ["C", "2f", 0.5, 0.6858, 0.25], ["O", "2f", 0.5, 0.4174, 0.25], ["O", "4g", 0.2365, 0.1789, 0.6158]], "relaxed_in": "r²SCAN+U (U = 1.7 eV on Mn)", "starting_structure": "a calculated one from the Open Quantum Materials Database"}, "ground_state": {"method": "r²SCAN+U", "program": "dft", "energy_above_hull_meV_per_atom": 35}, "notes_on_the_results": {"notes": ["By their coarse meshes of k-points, the list's energies can be several meV off.", "The crystal's relaxation began in space group P-1 with 10 atoms in the primitive cell, and ended within 0.03 Å of the higher symmetry of space group P2/c.", "The crystal lies 35 meV per atom above another structure of this formula, a measured one (COD 2101387) in space group R-3c.", "Spins are parallel out to 3.54 Å, and opposed in all of the Mn–Mn pairs at 3.81 Å and in none at 4.29 Å. The spins form alternating (100) layers, 3.7 Å apart.", "This is the lowest state found from 17 collinear starts. The list's distances and energies, per Mn, are from rougher runs with fewer k-points, on the structure relaxed from parallel spins. With the two compared states relaxed and with the full k-points, this state lies 7.9 meV per Mn below parallel spins. The list leaves out further states, from −4.5 up."]}}